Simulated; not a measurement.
{"reaction": "BeEt2 → BeHEt + C2H4", "what": "β-Hydride elimination from Et in diethylberyllium, in the gas", "ligands": {"Et": "ethyl"}, "about": "Each species is calculated as one uncharged molecule in vacuum, in its lowest form found, whatever its form in a real solid, liquid or vapour. Molecules are chosen to fill series, and some have never been made.", "series": ["β-Hydride elimination from Et in MEt2, in the gas", "β-Hydride elimination from X in BeX2, in the gas"], "method": {"program": "The DFT code, in Gaussian basis sets, with all electrons and scalar relativity (X2C).", "structures": "Shapes, conformers and spins were searched with the learned potential OrbMol-v2. The lowest few of each spin were then relaxed in PBE0-D3(BJ), which also gave the harmonic vibrations. That used x2c-TZVPPall on C and H, and the energies' basis on other atoms.", "energies": "Single points on those structures, each with a search for lower electronic states, in x2c-TZVPPall (quadruple zeta from K on) with added diffuse functions, and with no counterpoise correction. Open shells are unrestricted, and so is a singlet where that lowers it. Each species has the spin that is lowest in ωB97M-V, which is the main method. ωB97M(2) is a double hybrid.", "CCSD(T)": "On restricted Hartree–Fock orbitals, in x2c-TZVPPall, plus MP2's change on going to x2c-QZVPPall with added diffuse functions. Hf to Hg instead have cc-pwCVTZ-PP and cc-pwCVQZ-PP, with core potentials. The valence is correlated, with any shells just under it, and the rest is frozen. It isn't extrapolated to a complete basis.", "thermal_terms": "An ideal gas at 1 bar, of rigid rotors with PBE0-D3(BJ)'s unscaled harmonic vibrations. The entropy of modes under about 100 cm⁻¹ is damped by Grimme's formula. Only one conformer counts, so entropies and free energies of floppy molecules are rough. All the methods share these terms, and the spin–orbit shift.", "charges_and_bond_orders": "Intrinsic charges and spin populations come from the DFT code's own form of intrinsic atomic orbitals, and bond orders are Wiberg–Mayer indices in similar orbitals.", "spin_orbit_coupling": "Only degenerate radicals' first-order lowering is counted, from their PBE0 orbitals, or for a free atom from the DFT code's built-in PBE atom."}, "check_against_measurements": "This kind of step is unchecked, as the check had no such case. On 16 measured enthalpies of reductive elimination (of H2, CH4, SiH4 or a halogen, mostly from groups 13 and 14), ωB97M-V is off by a mean of 11 kJ/mol (3.7%), and passes the marks that were set beforehand.", "check_of_the_search": "Of 139 random reactions that were searched again, with 2.5 times the effort and other random starts, 0 of 263 species and 2 of 32 saddles came out over 4 kJ/mol lower. The largest fall in a barrier was 41 kJ/mol (13%). The reaction enthalpies moved by a mean of 0.1 kJ/mol (0.04%). That leaves out 1 whose repeat hadn't ended.", "products_less_reactants": {"enthalpy_at_298_K_kJ_per_mol": {"ωB97M-V": 124.2, "PBE0-D3(BJ)": 140.2, "r²SCAN-D4": 131.4, "ωB97M(2)": 123.9, "CCSD(T)": 120.0}, "agreement": "The 5 values agree on its sign. They span 20 kJ/mol, or 16% of ωB97M-V's.", "its_parts_kJ_per_mol": {"ωB97M-V electronic energy": 141.1, "spin–orbit shift": 0.0, "PBE0-D3(BJ) zero-point energy": -18.8, "heating to 298 K": 2.0}, "PBE0-D3(BJ)_entropy_at_298_K_J_per_mol_K": 140, "ωB97M-V_Gibbs_energy_at_1_bar_kJ_per_mol": {"298 K": 82, "500 K": 52, "700 K": 22}, "D3(BJ)_dispersion's_part_of_PBE0's_value_kJ_per_mol": 5.8}, "barrier": {"path": "One step, in the reactant's spin, in which a hydrogen moves from the ligand's β carbon to the centre, through a four-membered ring. No other mechanism was searched, and one may be faster.", "search": "It's the lowest found in 24 tries with the learned potential OrbMol-v2, refined in PBE0-D3(BJ). Only the potential's own saddle, which lies close by, was followed downhill to both sides.", "check_against_measurements": "This reaction counts as unchecked, as the check had too few cases like it. A check on 9 measured activation energies (of β-hydride elimination from alkyls of B, Al and Ga, and of the decay of SiH4, Si2H6 and GeH4) missed its marks, as only 5 gave a saddle in PBE0. With ωB97M-V added for such saddles, 9 of the same cases give one, and ωB97M-V is off by a mean of 10 kJ/mol (6.3%), and most on Si2H6, whose saddle lies under its products. Its changes between like molecules are 83% off, and too few are clear for a verdict.", "from_the_separate_reactants_to_the_saddle_without_tunnelling": {"enthalpy_at_298_K_kJ_per_mol": {"ωB97M-V": 134.0, "PBE0-D3(BJ)": 123.9, "r²SCAN-D4": 113.4, "ωB97M(2)": 139.7, "CCSD(T)": 136.5}, "agreement": "The 5 values agree on its sign. They span 26 kJ/mol, or 20% of ωB97M-V's.", "its_parts_kJ_per_mol": {"ωB97M-V electronic energy": 146.6, "spin–orbit shift": 0.0, "PBE0-D3(BJ) zero-point energy": -10.4, "heating to 298 K": -2.2}, "PBE0-D3(BJ)_entropy_at_298_K_J_per_mol_K": -18, "ωB97M-V_Gibbs_energy_at_1_bar_kJ_per_mol": {"298 K": 139, "500 K": 142, "700 K": 145}, "D3(BJ)_dispersion's_part_of_PBE0's_value_kJ_per_mol": -2.5}, "saddle_in_PBE0-D3(BJ)": {"imaginary_wavenumber_cm⁻¹": 504, "breaking": [{"bond": "C–H", "length_Å": 1.765, "order": 0.34}, {"bond": "Be–C", "length_Å": 1.837, "order": 0.15}], "forming": [{"bond": "Be–H", "length_Å": 1.398, "order": 0.23}], "moving_hydrogen's_intrinsic_charge_e": -0.44, "centre's_intrinsic_charge_e": 1.49, "atoms_Å": "Be 0.000 0.000 0.000; C -1.155 -0.512 1.424; C -0.269 0.509 1.744; H -0.920 -1.023 -0.248; H -2.192 -0.299 1.195; H -0.972 -1.530 1.742; H 0.651 0.293 2.272; H -0.588 1.543 1.716; C 2.022 1.813 -0.546; C 1.166 0.664 -1.072; H 1.409 2.670 -0.253; H 2.589 1.519 0.341; H 2.745 2.177 -1.284; H 0.643 0.973 -1.986; H 1.810 -0.161 -1.402"}}, "rates": {"method": "Transition-state theory for this one path, with no tunnelling or recrossing. It's capped where the step or its reverse would outrun the collisions of hard spheres 5 Å across. It's the forward rate alone, in the high-pressure limit, so a small molecule at a reactor's pressure can be far slower, and a surface far faster. The rates aren't checked against measurements, and an error of 10 kJ/mol changes one 8-fold at 300 °C. The methods share their entropies, whose error can be tenfold too, and isn't in the spread.", "200 °C": {"log10_of_the_rate_per_s": {"ωB97M-V": -2.7, "PBE0-D3(BJ)": -1.5, "r²SCAN-D4": -0.4, "ωB97M(2)": -3.3, "CCSD(T)": -2.9}, "spread_across_methods_in_powers_of_ten": 2.9, "in_ωB97M-V": {"set_by": "the saddle", "ΔH_kJ_per_mol": 133, "log10_of_the_prefactor_of_exp(−ΔH/RT)_per_s": 12.1}}, "300 °C": {"log10_of_the_rate_per_s": {"ωB97M-V": 0.0, "PBE0-D3(BJ)": 0.9, "r²SCAN-D4": 1.9, "ωB97M(2)": -0.5, "CCSD(T)": -0.2}, "spread_across_methods_in_powers_of_ten": 2.4, "in_ωB97M-V": {"set_by": "the saddle", "ΔH_kJ_per_mol": 133, "log10_of_the_prefactor_of_exp(−ΔH/RT)_per_s": 12.2}}, "400 °C": {"log10_of_the_rate_per_s": {"ωB97M-V": 1.9, "PBE0-D3(BJ)": 2.7, "r²SCAN-D4": 3.5, "ωB97M(2)": 1.5, "CCSD(T)": 1.7}, "spread_across_methods_in_powers_of_ten": 2.0, "in_ωB97M-V": {"set_by": "the saddle", "ΔH_kJ_per_mol": 133, "log10_of_the_prefactor_of_exp(−ΔH/RT)_per_s": 12.3}}}, "species": [{"species": "BeEt2", "name": "diethylberyllium", "formula": "C4H10Be", "spin": "singlet", "starts_relaxed": {"by the learned potential": 32, "by DFT, until clearly higher": 2}, "in_PBE0-D3(BJ)": {"bonds_to_the_centre": [{"ligand": "Et", "count": 2, "distances_Å": {"Be–C": 1.688}, "bond_order": 0.51, "relaxed_force_constant_N_per_m": 256, "ligand's_intrinsic_charge_e": -0.69}], "angles_degrees": {"C–Be–C": [179]}, "centre's_charge_e": {"intrinsic": 1.39, "Bader": 1.69}, "dipole_moment_D": 0.23, "highest_filled_level_eV": -7.34, "orbital_gap_eV": 7.0, "zero_point_energy_kJ_per_mol": 341.6, "entropy_at_298_K_J_per_mol_K": 355, "strongest_harmonic_infrared_bands_[cm⁻¹,km/mol]": [[674, 73], [1086, 81], [1272, 74], [3031, 88], [3101, 77]], "atoms_Å": "Be 0.000 0.000 0.000; C -1.496 -1.827 1.352; C -1.137 -0.343 1.200; H -1.912 -2.239 0.429; H -2.235 -1.998 2.140; H -0.620 -2.432 1.600; H -0.767 0.042 2.159; H -2.050 0.234 1.004; C 1.603 -0.931 -1.991; C 1.140 0.304 -1.207; H 2.064 -1.675 -1.337; H 0.770 -1.426 -2.495; H 2.340 -0.683 -2.761; H 2.012 0.799 -0.759; H 0.731 1.047 -1.905"}}, {"species": "BeHEt", "name": "ethylhydridoberyllium", "formula": "C2H6Be", "spin": "singlet", "starts_relaxed": {"by the learned potential": 24, "by DFT, until clearly higher": 1}, "in_PBE0-D3(BJ)": {"bonds_to_the_centre": [{"ligand": "H", "count": 1, "distances_Å": {"Be–H": 1.34}, "bond_order": 0.58, "relaxed_force_constant_N_per_m": 237, "ligand's_intrinsic_charge_e": -0.59}, {"ligand": "Et", "count": 1, "distances_Å": {"Be–C": 1.682}, "bond_order": 0.47, "relaxed_force_constant_N_per_m": 262, "ligand's_intrinsic_charge_e": -0.7}], "angles_degrees": {"C–Be–H": [179]}, "centre's_charge_e": {"intrinsic": 1.29, "Bader": 1.69}, "dipole_moment_D": 0.6, "highest_filled_level_eV": -7.75, "orbital_gap_eV": 7.26, "zero_point_energy_kJ_per_mol": 188.6, "entropy_at_298_K_J_per_mol_K": 276, "strongest_harmonic_infrared_bands_[cm⁻¹,km/mol]": [[587, 155], [678, 153], [2123, 198], [3035, 55], [3105, 36]], "atoms_Å": "Be 0.000 0.000 0.000; H -0.370 -0.407 -1.222; C 0.371 -0.513 2.659; C 0.458 0.524 1.532; H -0.647 -0.890 2.784; H 1.008 -1.378 2.463; H 0.679 -0.100 3.624; H 1.482 0.917 1.476; H -0.157 1.397 1.790"}}, {"species": "C2H4", "name": "ethylene", "formula": "C2H4", "smiles": "C=C", "spin": "singlet"}], "run_times": ["search over shapes, conformers and spins, with the learned potential OrbMol-v2, 3 runs (6 to 15 atoms): 14 to 70 s each on 4 vCPUs (AMD EPYC).", "PBE0-D3(BJ) relaxations and vibrations, in the DFT code, 3 runs (6 to 15 atoms): 10 to 59 s each on 4 vCPUs (AMD EPYC).", "single points in four functionals, with PBE0's charges and bond orders, in the DFT code, 4 runs (6 to 15 atoms): 17 to 66 s each on 4 vCPUs (AMD EPYC).", "CCSD(T) in a triple-zeta basis, and MP2 in a quadruple-zeta one, in the DFT code, 2 runs (15 atoms): 31 to 51 s each on 16 vCPUs (AMD EPYC).", "CCSD(T) in a triple-zeta basis, and MP2 in a quadruple-zeta one, in the DFT code (9 atoms): 11 s on 8 vCPUs (AMD EPYC).", "CCSD(T) in a triple-zeta basis, and MP2 in a quadruple-zeta one, in the DFT code (6 atoms): 5 s on 4 vCPUs (AMD EPYC).", "search for the saddle point, with the learned potential OrbMol-v2 (15 atoms): 257 s on 4 vCPUs (AMD EPYC).", "PBE0-D3(BJ) saddle search and vibrations, in the DFT code (15 atoms): 44 s on 4 vCPUs (AMD EPYC)."]}